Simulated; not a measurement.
{"material": "Pmmn CuTe(001) on I4/mcm Mo₂B(001)", "family": "joints between two conductors", "design": {"substrate": "Mo2B", "film": "CuTe", "fit": 1}, "method": "One abrupt interface between two stoichiometric slabs in vacuum, at 0 K, with the film strained to the substrate. Indices are on the axes of each space group's standard setting. Each crystal was relaxed beforehand in r²SCAN+rVV10 in VASP. The learned potential PET-MAD ranked its faces and endings, and with D3 chose the arrangement, and but for magnetic metals and some other magnets set the film's thinning and inner displacements and each slab's far face, which DFT holds as they are. r²SCAN+rVV10 in our DFT code (PAW, 480 eV, dipole correction) relaxed up to 6 Å on each side of the interface, and the same atoms of each slab alone, for up to three pairs of endings. The values are those of the pair with the highest work of separation less the cost of its two cuts, which is the potential's less what the bare slabs gain in DFT.", "check_against_measurements": {"summary": "The works were compared with published values for 30 pairs. The 6 pairs of solid elements, whose values rest on estimated surface energies, were 0.27 J/m² off (root mean square), but the 24 of a metal on a carbide, nitride or boride, mostly measured as liquid drops and then raised by 28% (the median by which the solid metals' calculated surface energies exceed their liquids' measured surface tensions), were 1.3 J/m² too high on average, and their differences hardly beat predicting none (1.15 against 1.26 J/m²). The work functions of 41 faces, nearly all of elements, were 0.31 eV off, and 0.11 eV too low on average. Works between other compounds, and the distance, are unchecked. About a fifth of the library was added after this comparison: most of its magnets, ordered alloys and semimetals, every crystal of over 24 atoms, and those with Pr, Nd or a noble gas.", "properties": {"work of separation": {"bar": "missed, with an error in a change of 1.18 J/m², against a bar of 0.45 and 1.44 for predicting no change", "least_change_taken_as_resolved": "1.45 J/m²"}, "contact potential": {"bar": "missed, with an error in a change of 0.41 eV, against a bar of 0.30 and 0.82 for predicting no change", "least_change_taken_as_resolved": "0.45 eV"}}}, "warnings": ["Nothing tests how far the two crystals would react in time, or whether this interface could be grown. Other faces, endings or oxygen contents can give very different values."], "caution": "Some of these results are doubtful; see the notes after them.", "substrate": {"formula": "Mo2B", "space_group": "I4/mcm", "lattice_lengths_A": [5.533, 5.533, 4.753], "face": "(001)", "cells_in_the_ending": 1, "outer_planes_before_relaxing": "Mo₄, B₂ at 1.2 Å, Mo₄ at 2.4 Å", "on_the_relaxed_bare_face": "each element's outermost atom lies at a depth of 0.0 Å for Mo and 0.8 Å for B", "bare_work_function_eV": 4.95}, "film": {"formula": "CuTe", "space_group": "Pmmn", "lattice_lengths_A": [3.195, 3.984, 7.101], "face": "(001)", "cells_in_the_ending": 1, "outer_planes_before_relaxing": "Te, Cu at 1.7 Å, Cu at 2.2 Å", "on_the_relaxed_bare_face": "each element's outermost atom lies at a depth of 0.0 Å for Te and 1.6 Å for Cu", "note": "The lattice lengths are the unstrained crystal's, and the bare levels the strained film's.", "bare_work_function_eV": 4.77}, "fit": "7 cells of CuTe(001) on 3 of Mo₂B(001), with [2-10] along [1-10], in 91.9 Å² and 146 atoms; the film is strained by +4.0% and −0.9% in the plane and −1.9% along its normal", "values": {"work_of_separation_J_per_m2": 2.59, "shortest_distance_across_A": 2.67, "contact_potential_eV": -0.18}, "standard_errors": {}, "definitions": {"work_of_separation_J_per_m2": "The energy to part the interface into two relaxed slabs, with the film still strained.", "shortest_distance_across_A": "The shortest distance between an atom of the substrate and one of the film.", "contact_potential_eV": "The film's work function less the substrate's, on the bare faces that join."}, "search": ["the learned potential PET-MAD, with D3's dispersion, relaxed 32 placings of 3 pairs of endings, and has a work of separation of 2.67 J/m² for this one", "Mo₂B ends, before relaxing and in one cell of its face, in Mo₄, B₂ at 1.2 Å, Mo₄ at 2.4 Å", "CuTe ends, before relaxing and in one cell of its face, in Te, Cu at 1.7 Å, Cu at 2.2 Å"], "other_endings": ["in the same DFT with Mo₂B ending in B, Mo₄ at 1.2 Å, B₂ at 2.4 Å (the cut goes through a plane of B₂, and leaves it partly filled, with B), which ranks 1.06 J/m² behind: contact potential −0.26 eV and work of separation 1.53 J/m², with a bare work function of 5.03 eV for Mo₂B and Te–B nearest across (its joined cell's furthest atom, of Te, moved 0.96 Å; less sure, for a slab that may have changed form)"], "bonding": "shortest distance across 2.67 Å (Te–Mo, the film's atom first); contacts within 1.17 times their covalent radii and 0.7 Å of both atoms' shortest: Te–Mo 25.0 per nm² at 2.67–2.94 Å, Cu–Mo 3.3 per nm² at 2.69–3.03 Å", "structure": {"cell_A": [[5.533, 5.533, 0.0], [-11.067, 5.533, 0.0], [0.0, 0.0, 38.4]], "symbols": "B B Mo Mo Mo Mo B B Mo Mo Mo Mo B B Mo Mo Mo Mo B B Mo Mo Mo Mo B B Mo Mo Mo Mo B B Mo Mo Mo Mo B B Mo Mo Mo Mo B B Mo Mo Mo Mo B B Mo Mo Mo Mo B B Mo Mo Mo Mo B B Mo Mo Mo Mo B B Mo Mo Mo Mo B B Mo Mo Mo Mo B B Mo Mo Mo Mo B B Mo Mo Mo Mo Te Cu Cu Te Te Cu Cu Te Te Cu Cu Te Te Cu Cu Te Te Cu Cu Te Te Cu Cu Te Te Cu Cu Te Te Cu Cu Te Te Cu Cu Te Te Cu Cu Te Te Cu Cu Te Te Cu Cu Te Te Cu Cu Te Te Cu Cu Te", "substrate_atoms": 90, "positions_from_the_learned_potential_A": [[-2.77, 8.3, 7.61], [-5.53, 5.53, 7.61], [-3.71, 6.48, 8.29], [-7.36, 4.59, 8.29], [-0.95, 7.36, 8.29], [-4.59, 9.24, 8.29], [-5.53, 5.53, 9.45], [-2.76, 8.3, 9.45], [-6.48, 3.72, 10.63], [-4.59, 7.35, 10.63], [-3.71, 10.12, 10.63], [-1.82, 6.48, 10.63], [-2.77, 8.3, 11.82], [-5.53, 5.53, 11.82], [-3.7, 6.46, 13.01], [-7.36, 4.61, 13.02], [-0.93, 7.38, 13.01], [-4.6, 9.23, 13.0], [-5.53, 5.54, 14.24], [-2.75, 8.3, 14.15], [-6.49, 3.7, 15.42], [-4.57, 7.4, 15.36], [-3.7, 10.09, 15.42], [-1.8, 6.48, 15.4], [-2.74, 8.29, 16.69], [-5.54, 5.55, 16.47], [-3.78, 6.47, 17.69], [-7.31, 4.62, 17.77], [-0.92, 7.35, 17.76], [-4.52, 9.3, 17.79], [-8.3, 8.3, 7.61], [-5.53, 11.07, 7.61], [-9.24, 6.48, 8.29], [3.71, 4.59, 8.29], [-6.48, 7.36, 8.29], [0.94, 3.71, 8.29], [-5.53, 11.07, 9.45], [-8.3, 8.3, 9.45], [-6.48, 9.25, 10.63], [0.95, 1.82, 10.63], [1.82, 4.59, 10.63], [-7.35, 6.48, 10.63], [-8.3, 8.3, 11.82], [-11.07, 5.53, 11.82], [-9.23, 6.46, 13.01], [3.69, 4.6, 13.01], [-6.46, 7.37, 13.01], [0.93, 3.69, 13.0], [-5.52, 11.06, 14.19], [2.76, 2.77, 14.23], [-6.48, 9.25, 15.38], [0.92, 1.81, 15.4], [1.78, 4.61, 15.38], [-7.36, 6.47, 15.38], [-8.31, 8.29, 16.48], [-5.55, 11.04, 16.54], [-9.27, 6.49, 17.7], [3.69, 4.51, 17.72], [-6.48, 7.35, 17.67], [1.06, 3.71, 17.77], [-2.77, 2.76, 7.61], [-0.0, 5.53, 7.61], [1.82, 6.48, 8.29], [-1.82, 4.59, 8.29], [-0.95, 1.82, 8.29], [-4.59, 3.71, 8.29], [0.0, 5.53, 9.45], [-2.76, 2.77, 9.45], [-0.95, 3.72, 10.63], [0.95, 7.35, 10.63], [-3.71, 4.59, 10.63], [-1.82, 0.95, 10.63], [-2.77, 2.77, 11.82], [0.0, 5.53, 11.82], [1.84, 6.47, 13.0], [-1.84, 4.6, 13.01], [-0.93, 1.84, 13.0], [-4.61, 3.7, 13.01], [-0.0, 5.54, 14.12], [-2.76, 2.77, 14.18], [-0.93, 3.73, 15.39], [0.93, 7.36, 15.38], [-3.69, 4.6, 15.37], [-1.85, 0.93, 15.34], [-2.79, 2.78, 16.57], [-0.0, 5.53, 16.74], [1.89, 6.47, 17.64], [-1.82, 4.53, 17.72], [-1.0, 1.8, 17.68], [-4.61, 3.81, 17.71], [-10.09, 5.84, 30.79], [0.59, 2.28, 29.15], [-8.5, 6.24, 28.66], [2.16, 2.68, 27.02], [-10.37, 5.52, 24.27], [1.15, 2.2, 23.07], [-8.93, 5.86, 21.78], [-8.19, 8.11, 19.69], [-6.92, 6.63, 30.79], [-7.32, 8.6, 29.15], [-5.33, 7.03, 28.66], [-5.74, 9.01, 27.02], [-7.42, 6.96, 23.61], [-6.98, 8.89, 22.03], [-5.35, 6.91, 21.95], [5.41, 5.57, 19.53], [3.35, 5.05, 30.79], [-2.57, 1.49, 29.15], [4.94, 5.45, 28.66], [-1.0, 1.89, 27.02], [2.71, 5.59, 22.32], [-1.26, 2.36, 22.41], [5.23, 5.66, 22.01], [-0.69, 3.37, 19.91], [-2.97, 3.47, 30.79], [-3.36, 5.44, 29.15], [-1.38, 3.87, 28.66], [-1.79, 5.84, 27.02], [-2.57, 3.52, 24.38], [-4.39, 4.87, 23.09], [-2.0, 4.84, 22.12], [-2.19, 6.26, 19.86], [0.19, 4.26, 30.79], [-0.2, 6.23, 29.15], [1.78, 4.66, 28.66], [1.37, 6.63, 27.02], [0.14, 4.41, 23.74], [-0.06, 6.45, 22.08], [1.87, 5.09, 19.92], [1.04, 7.69, 19.84], [-0.6, 8.21, 30.79], [-6.53, 4.65, 29.15], [-4.54, 3.08, 28.66], [-4.95, 5.05, 27.02], [-0.46, 8.43, 23.69], [-6.74, 4.83, 22.19], [-3.72, 2.61, 22.29], [-5.53, 5.67, 19.64], [-3.76, 7.42, 30.79], [-4.16, 9.39, 29.15], [-2.17, 7.82, 28.66], [-8.11, 4.26, 27.02], [-3.88, 7.16, 24.05], [-4.49, 9.16, 22.56], [-2.37, 7.65, 22.09], [-2.95, 9.4, 20.22]], "relaxed_positions_A": [[-2.77, 8.3, 7.61], [-5.53, 5.53, 7.61], [-3.71, 6.48, 8.29], [-7.36, 4.59, 8.29], [-0.95, 7.36, 8.29], [-4.59, 9.24, 8.29], [-5.53, 5.53, 9.45], [-2.76, 8.3, 9.45], [-6.48, 3.72, 10.63], [-4.59, 7.35, 10.63], [-3.71, 10.12, 10.63], [-1.82, 6.48, 10.63], [-2.77, 8.3, 11.82], [-5.53, 5.53, 11.82], [-3.7, 6.46, 13.0], [-7.35, 4.61, 13.0], [-0.93, 7.37, 13.0], [-4.59, 9.24, 13.0], [-5.52, 5.54, 14.27], [-2.75, 8.3, 14.14], [-6.48, 3.69, 15.4], [-4.57, 7.42, 15.36], [-3.69, 10.12, 15.4], [-1.8, 6.49, 15.41], [-2.75, 8.3, 16.65], [-5.54, 5.56, 16.42], [-3.76, 6.47, 17.68], [-7.32, 4.63, 17.77], [-0.97, 7.37, 17.77], [-4.55, 9.28, 17.74], [-8.3, 8.3, 7.61], [-5.53, 11.07, 7.61], [-9.24, 6.48, 8.29], [3.71, 4.59, 8.29], [-6.48, 7.36, 8.29], [0.94, 3.71, 8.29], [-5.53, 11.07, 9.45], [-8.3, 8.3, 9.45], [-6.48, 9.25, 10.63], [0.95, 1.82, 10.63], [1.82, 4.59, 10.63], [-7.35, 6.48, 10.63], [-8.3, 8.3, 11.82], [-11.07, 5.53, 11.82], [-9.23, 6.48, 13.0], [3.69, 4.59, 12.99], [-6.47, 7.36, 13.01], [0.95, 3.68, 13.0], [-5.53, 11.07, 14.18], [2.76, 2.78, 14.27], [-6.46, 9.25, 15.38], [0.92, 1.81, 15.4], [1.77, 4.63, 15.37], [-7.37, 6.48, 15.38], [-8.3, 8.33, 16.42], [-5.54, 11.05, 16.53], [-9.23, 6.49, 17.7], [3.68, 4.58, 17.74], [-6.47, 7.36, 17.67], [1.04, 3.67, 17.76], [-2.77, 2.76, 7.61], [-0.0, 5.53, 7.61], [1.82, 6.48, 8.29], [-1.82, 4.59, 8.29], [-0.95, 1.82, 8.29], [-4.59, 3.71, 8.29], [0.0, 5.53, 9.45], [-2.76, 2.77, 9.45], [-0.95, 3.72, 10.63], [0.95, 7.35, 10.63], [-3.71, 4.59, 10.63], [-1.82, 0.95, 10.63], [-2.77, 2.77, 11.82], [0.0, 5.53, 11.82], [1.85, 6.48, 13.0], [-1.84, 4.59, 13.0], [-0.94, 1.84, 13.0], [-4.6, 3.71, 13.01], [-0.01, 5.54, 14.11], [-2.77, 2.77, 14.23], [-0.91, 3.73, 15.38], [0.92, 7.36, 15.39], [-3.67, 4.62, 15.37], [-1.84, 0.93, 15.35], [-2.78, 2.8, 16.54], [0.01, 5.53, 16.72], [1.89, 6.48, 17.65], [-1.81, 4.54, 17.71], [-0.94, 1.83, 17.68], [-4.64, 3.78, 17.68], [-10.08, 5.59, 31.09], [0.59, 2.03, 29.44], [-8.49, 5.99, 28.96], [2.17, 2.43, 27.32], [-10.36, 5.16, 24.27], [0.96, 1.95, 23.15], [-8.95, 5.63, 21.94], [-8.16, 8.18, 19.65], [-6.92, 6.38, 31.09], [-7.31, 8.35, 29.44], [-5.33, 6.78, 28.96], [-5.74, 8.76, 27.32], [-7.6, 7.07, 23.65], [-6.98, 8.82, 21.96], [-5.59, 6.64, 22.05], [5.44, 5.58, 19.54], [3.36, 4.8, 31.09], [-2.57, 1.24, 29.44], [4.95, 5.2, 28.96], [-0.99, 1.64, 27.32], [2.66, 5.5, 22.33], [-1.33, 2.41, 22.33], [5.18, 5.57, 22.04], [-0.7, 3.38, 19.94], [-2.97, 3.22, 31.09], [-3.36, 5.19, 29.44], [-1.38, 3.62, 28.96], [-1.78, 5.59, 27.32], [-2.6, 3.24, 24.5], [-4.5, 4.63, 23.28], [-2.13, 5.17, 22.76], [-2.18, 6.2, 19.91], [0.2, 4.01, 31.09], [-0.2, 5.98, 29.44], [1.79, 4.41, 28.96], [1.38, 6.38, 27.32], [0.11, 4.18, 23.87], [-0.0, 6.21, 22.18], [1.69, 5.06, 19.97], [1.02, 7.69, 19.86], [-0.6, 7.96, 31.09], [-6.52, 4.4, 29.44], [-4.54, 2.83, 28.96], [-4.95, 4.8, 27.32], [-0.43, 8.17, 23.89], [-6.95, 4.67, 22.86], [-3.79, 2.45, 22.35], [-5.53, 5.69, 19.63], [-3.76, 7.17, 31.09], [-4.15, 9.14, 29.44], [-2.17, 7.57, 28.96], [-8.11, 4.01, 27.32], [-3.83, 6.93, 23.92], [-4.54, 8.92, 22.45], [-2.21, 7.73, 22.08], [-2.92, 9.37, 20.19]], "largest_force_eV_per_A": 0.049}, "notes_on_the_results": {"warnings": ["The joined cell has rearranged, moving an atom of Te in CuTe by 2.5 Å, and another search could end elsewhere.", "The crystals have begun to react or mix, and the values include that. These atoms have lost at least half of their shortest bonds to their own crystal, and are bonded to the other: 4 Te of CuTe (from Cu to Mo).", "In the joined cell, through much of the slab of CuTe, some distances between neighbours have changed by about 0.8 Å beyond any strain, so it may no longer have the structure that is named."]}, "run_times": ["structure search with the learned potential PET-MAD and D3 (146 atoms): 544 s on 16 vCPUs (AMD EPYC).", "r²SCAN+rVV10 relaxation of a slab in our DFT code, 5 runs (56 to 146 atoms): 69 to 762 s each on 16 vCPUs (AMD EPYC, Intel Xeon).", "r²SCAN+rVV10 single point of a slab in our DFT code, 5 runs (56 to 146 atoms): 69 to 719 s each on 16 vCPUs (AMD EPYC)."]}